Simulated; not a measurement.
{"formula": "Hf6CN", "space_group": "P-31c", "property": "Bader charges", "method": {"name": "r²SCAN, with Bader's analysis of the density", "program": "our DFT code", "known_error": "In our tests on over 100 crystals, our DFT code's and VASP's mean charges of an element differed by 0.01 e in the median, and by about 0.3 e at most, in perchlorates, where our DFT code's match a calculation with all the electrons."}, "notes": ["A Bader charge is not an oxidation state: in a salt it's usually smaller, and in an alloy it also counts how the atoms share the space.", "Our own script averages the atoms' charges, and gives any maximum of the density on a bond between two like atoms of a non-metal or metalloid to those atoms.", "Electrons between the atoms, as in an electride, count as an atom's unless the density has a maximum there.", "The values leave out spin–orbit coupling."], "structure": {"cell": {"a": 5.606, "c": 10.436}, "sites": [["Hf", "12i", 0.0119, 0.3327, 0.124], ["C", "2c", "1/3", "2/3", 0.25], ["N", "2b", 0, 0, 0]], "relaxed_in": "r²SCAN", "starting_structure": "a calculated one from the Alexandria database"}, "values": {"mean_charges_e": {"Hf": 0.74, "C": -2.4, "N": -2.04}, "mean_basin_volumes_Å3": {"Hf": 19.3, "C": 14.2, "N": 11.9}}, "ground_state": {"method": "r²SCAN", "program": "our DFT code", "energy_above_hull_meV_per_atom": 61, "magnetic_order": "none"}, "run_times": {"this_property": ["Our DFT code, r²SCAN single point with Bader charges (16 atoms, 405 k-points): 24 s on 16 vCPUs (AMD EPYC)."]}}